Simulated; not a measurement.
{"defect": "a vacancy of O", "passivant": "2 F", "place": "3.1 Å into the amorphous SiO₂ from interface 1, the Si face, (0001), of 4H-SiC under SiO₂", "stack": "SiO₂ on the polar faces of 4H-SiC", "series": ["the passivants of one O vacancy (at O232, a vacancy of O) in a stack of SiO₂ on the polar faces of 4H-SiC, by the passivant", "2 F at the O vacancy of amorphous SiO₂ in a stack of SiO₂ on the polar faces of 4H-SiC, by its depth at interface 1, the Si face, (0001), of 4H-SiC under SiO₂"], "model": "The clean cell has 282 atoms and is 11.1 × 11.1 Å in the plane. It repeats 15 Å of 4H-SiC and 11 Å of amorphous SiO₂, with no vacuum. In the plane the 4H-SiC has r²SCAN's lattice constant (a = 3.078 Å). The film is one small, fully bonded network of about 2.2 g/cm³, which stands in for the glass. Interface 1 has 11 Si–O bonds to the film, with one C adatom on three Si. Interface 2 has eight C–Si and three C–O bonds to the film. The cell is one of 48 networks that were annealed by switching bonds under a model of springs, with eight H atoms on chosen sorts of site. The learned potential PET-MAD relaxed the lowest, and r²SCAN chose among eight for a low energy, a clean gap, a small field in the channel and a usual density. The cell was aged until 47 anneals and pushes with PET-MAD proposed nothing that r²SCAN put 0.01 eV lower. r²SCAN then relaxed its atoms and its period. A real interface has many local structures, and this is only one.", "method": "Plane-wave PAW DFT in our DFT code, with waves that fade out about a cutoff of 510 eV and end at 561, the one k-point (¼, ¼, ¼) and 0.01 eV of Gaussian smearing. The meta-GGA r²SCAN and the screened hybrid HSE06 each relaxed all the atoms, at a fixed lattice. The learned potential PET-MAD, which knows no charge, relaxed 48 starts of the bare defect and 54 with the passivant, and proposed their forms. Rough neutral single points, and then the relaxed states' orbitals, suggested which charges could be stable with the Fermi level between about -1.6 and 4.7 eV on HSE06's scale below. No charge past ±4 was tried, nor past ±2 in a cell that differs from the clean one only by an O atom or an added H. r²SCAN relaxed the likeliest forms, and any that were built by rule, with the charge +2, +1 or 0 when bare and 0 with the passivant. In each charge that the bare defect or the passivated one held, it also relaxed any new form among the lowest two that another learned potential found from those forms and 32 or more distortions. For the bare and the passivated defect that search had two rounds, whose starts and forms are counted together, repeats included. The second had more and other distortions, and handed up to twice as many forms to r²SCAN. HSE06 relaxed the lowest of them, and further starts. Each charge's lowest state was then solved again with a free spin and a search for lower electronic states. A charge counts only if it stays at the defect, and its periodic images are removed by this study's own solution of Komsa and Pasquarello's model for layered dielectrics. The single points are only of the charges that HSE06 holds. So small a cell can't show a shallow level. A layer's band edges are calculated apart, in the same functional on a k-mesh, and lined up by the potential at its inner atoms. They are the bulk material's, and lack a thin layer's confinement, though a monolayer's are those of the lone sheet. A crystal's have r²SCAN's shift from spin–orbit coupling, which nothing else has, and a glass's lie in the tails of its bands. No energy has vibrations or temperature.", "known_errors": "Against 10 measured activation energies of H₂'s reaction with dangling bonds and of the H's loss, with zero-point terms, HSE06 was 0.35 eV off on average (16% of their size). That missed our marks, but beat predicting no change between like cases. The others' mean misses were: HISS 0.36 eV (17%), r²SCAN 0.39 eV (18%). At the Si and Ge of a channel, its barriers counted from H₂ in the gas were on average 0.33 eV too low (21%), and its energies to free an H atom 0.48 eV too high (18%). Some of the measured barriers count from H₂ dissolved in the oxide, which could move that first error by 0.1 eV (6%) either way. Those are all in Si, SiGe, SiC or SiO₂, and no other material's, passivant's or step's energy was checked. r²SCAN's anharmonic X–H stretches were on average 2.6% from 12 measured ones, some of them on free surfaces. That failed our check, as it did no better between like cases than predicting no change. Against 10 measured levels of dangling bonds at Si and SiC under SiO₂, HSE06 was 0.58 eV off on average (28% of the gap). That failed our check, as it did no better between like cases than predicting no change. On Si its +1/0 levels were on average 0.31 eV too low (28%), and its 0/−1 levels 0.13 eV too high (12%). On SiC those of a C adatom over a second-layer C, which may not be the measured centre, were 2.01 eV too high (62%). On the hollow site, which was tried afterwards, its +1/0 level was 0.43 eV too low (13%), and its 0/−1 level 0.92 eV too high (28%). Against 46 measured levels of main-group defects in bulk crystals, placed in the middle of such stacks' channels, HSE06 gave a value for 43, and was 0.13 eV off on average (7% of the gap). That missed our marks, but beat predicting no change between like cases. Against 24 measured levels of transition metals placed likewise, HSE06 was 0.18 eV off on average (13% of the gap). That passed our check. Against 9 measured levels in insulators, which are less surely assigned, HSE06 gave a value for 7, and was 0.54 eV off on average (8% of the insulator's calculated gap), mostly too low. That missed our marks, but beat predicting no change between like cases. Against 36 measured valence offsets at insulators, HSE06 was 0.73 eV off on average (36% of their size), mostly too low. That missed our marks, but beat predicting no change between like cases. HSE06's isotropic hyperfine couplings were a median of 22% from 9 measured ones. That missed our marks, but beat predicting no change between like cases. This stack's HSE06 barrier for holes from 4H-SiC into amorphous SiO₂, at its (0001) face, is 0.64 eV (23%) under the median of 4 laboratories' measurements, which span 1.1 eV. This stack's HSE06 barrier for electrons from the valence edge of 4H-SiC into amorphous SiO₂, at its (0001) face, is 0.72 eV (12%) under one laboratory's measurement. A 4×4 k-mesh moved r²SCAN's formation energies of seven defects by up to 0.03 eV (about 1%) in a stack on Si that is 12 Å wide, and a Si vacancy's by 0.18 eV (about 5%) in one of 11 Å. The search for forms had one round unless the method says two, and it can miss a lower one, above all in a glass. After one round, a harder search put some charge over 0.1 eV lower in r²SCAN in 18 of 70 random defects, by 0.55 eV on average (19% of those formation energies) and up to 1.3. After two, a third round did so in 8 of 50 others, by 0.47 eV on average (23% of those formation energies) and up to 1.0. A state with fewer than two unpaired electrons had our DFT code's light search for lower electronic states, and its standard one lowered none of 180 such states. In 139 defects, VASP's r²SCAN levels on the same structures differed by 0.02 eV on average (0.8% of the first layer's HSE06 gap). In 73 cases drawn at random, a wider search from another seed found a passivated form over 0.1 eV lower in r²SCAN for 21, by up to 3.44 eV (74% of its binding energy). In 69 cases, VASP's r²SCAN binding energy on the same structures differed by 0.03 eV on average (0.5%).", "notes": ["The lone interstitial: In HSE06's charge 0 it brings the new bond Si203–F283. In HSE06's charge −1 it brings the new bond Si203–F283. ", "Bare: The defect may have further levels in its own layer's wider gap, since a charge whose orbital lies in the bands of 4H-SiC can't be kept on it here.", "With the passivant: No other charge was run, as no form had an orbital at the defect that could take one in that range. This cell can't show a shallow level.", "With the passivant: The defect may have further levels in its own layer's wider gap, since a charge whose orbital lies in the bands of 4H-SiC can't be kept on it here.", "With the passivant: In charge 0 it lies 4.3 Å into the amorphous SiO₂ from interface 1, the Si face, (0001), of 4H-SiC under SiO₂."], "conventions": "Edges, levels and orbitals count from each functional's own valence edge of 4H-SiC, where that layer comes nearest to the bare defect, though a lone interstitial inside that layer counts from the edge at its own place. A built-in field makes that edge vary with depth, which moves any energy that changes the charge. A binding energy is what it takes to remove the passivant, and a reaction energy is negative where passivation gives energy off. An energy at an edge or at mid-gap has the Fermi level there in 4H-SiC, and each defect in its lowest held charge. Atoms keep their numbers in the clean stack, added ones follow those, and z runs across the layers. Each near atom is at its periodic image nearest the defect, so a bond may cross the cell's edge. An IAO charge is an atom's charge in our DFT code's intrinsic atomic orbitals.", "band_edges_eV": {"HSE06": {"4H-SiC": {"valence": 0.0, "conduction": 3.13}, "amorphous SiO₂": {"valence": -2.3, "conduction": 5.17}}, "HISS": {"4H-SiC": {"valence": 0.0, "conduction": 3.67}, "amorphous SiO₂": {"valence": -2.66, "conduction": 5.89}}, "TASK": {"4H-SiC": {"valence": 0.0, "conduction": 2.96}, "amorphous SiO₂": {"valence": -2.13, "conduction": 6.37}}, "r²SCAN": {"4H-SiC": {"valence": 0.0, "conduction": 2.6}, "amorphous SiO₂": {"valence": -1.87, "conduction": 4.49}}, "G₀W₀ from HSE06, in the bulk crystal, on HSE06's scale, with no like correction to the defect's levels": {"known_error": "G₀W₀'s edges aren't shown to be better than the hybrids'. It has no vertex terms or vibrations, its gap of Si is 1.41 eV, or 26% over the 1.12 measured at room temperature, and a start from r²SCAN made seven crystals' gaps 6 to 15% narrower.", "4H-SiC": {"valence": -0.68, "conduction": 3.01}}}, "binding_energy_eV": {"against 2 free F atoms": {"with both in charge 0": {"HSE06": 11.18, "HISS": 11.59, "r²SCAN": 11.63}, "at the valence edge": {"HSE06": 9.92, "HISS": 9.6, "r²SCAN": 11.3}, "at mid-gap": {"HSE06": 11.18, "HISS": 11.59, "r²SCAN": 11.63}, "at the conduction edge": {"HSE06": 11.18, "HISS": 11.59, "r²SCAN": 11.63}}, "against 2 separate atoms of interstitial F, as found at one place 3.2 Å into the amorphous SiO₂": {"at the valence edge, where HSE06 gives that the charge 0": {"HSE06": 8.77, "r²SCAN": 9.06}, "at mid-gap, where HSE06 gives that the charge −1": {"HSE06": 7.23, "r²SCAN": 6.78}, "at the conduction edge, where HSE06 gives that the charge −1": {"HSE06": 4.1, "r²SCAN": 4.17}}}, "reaction_energy_at_mid-gap_eV": {"exchanging atoms with F₂ molecules": {"HSE06": -9.62, "HISS": -10.3, "r²SCAN": -9.91}, "from 2 HF, giving off H₂": {"HSE06": -3.81, "HISS": -4.22, "r²SCAN": -4.28}}, "effect on the gap of 4H-SiC": {"bare, it has a deep level in the gap; with the passivant, it is neutral across the gap": ["HSE06", "HISS", "r²SCAN"]}, "lowest_held_charges_as_the_Fermi_level_rises_through_that_gap": {"bare": {"HSE06": ["+2", "0"], "HISS": ["+2", "0"], "TASK": ["+2", "0"], "r²SCAN": ["+2", "0"]}, "passivated": {"HSE06": ["0"], "HISS": ["0"], "r²SCAN": ["0"]}}, "charge_transition_levels_eV": {"bare": {"+2/+1, which are never the lowest together in HSE06": {"HSE06": 1.15, "HISS": 1.47, "TASK": 0.73, "r²SCAN": 0.63}, "+2/0": {"HSE06": 0.63, "HISS": 1.0, "TASK": 0.07, "r²SCAN": 0.16}, "+1/0, which are never the lowest together in HSE06": {"HSE06": 0.11, "HISS": 0.53, "TASK": -0.58, "r²SCAN": -0.31}}, "passivated": "No deep level was found."}, "agreement_of_the_functionals": {"spread_of_the_binding_energy_at_mid-gap": "0.45 eV, or 4% of HSE06's binding energy", "all_give_the_reaction_with_the_elements_one_sign": true, "all_give_one_effect_on_the_gap": true}, "bare_at_mid-gap_in_HSE06": [{"charge": "0", "net_spin_moment_mu_B": 0, "atoms": [{"atom": "Si199", "bonds_angstrom": {"O274": 1.61, "O272": 1.618, "O280": 1.646, "Si215": 2.479}, "bond_angles_degrees": [92.1, 103.5, 103.8, 106.5, 106.6, 139.1], "iao_charge": 1.38, "iao_charge_in_the_clean_stack": 1.83}, {"atom": "Si215", "bonds_angstrom": {"O278": 1.625, "O253": 1.627, "O250": 1.647, "Si199": 2.479}, "bond_angles_degrees": [96.9, 103.6, 103.8, 106.0, 111.2, 134.5], "iao_charge": 1.39, "iao_charge_in_the_clean_stack": 1.83}], "distances_across_the_defect_angstrom": {"Si199–Si215": 2.48}, "new_bonds_angstrom": {"Si199–Si215": 2.48}, "largest_move_of_a_host_atom_angstrom": {"within 5 Å": 0.32, "beyond": 0.18}, "localised_orbitals": [{"eV": -1.21, "spin": "both", "filling": 1.0, "share_on_the_near_atoms": 0.6, "largest_shares": {"Si199": 0.16, "Si215": 0.16, "O272": 0.08, "O278": 0.07}}], "included_correction_for_periodic_images_eV": 0.0}], "passivated_in_HSE06": [{"charge": "0", "net_spin_moment_mu_B": 0, "atoms": [{"atom": "F283", "bonds_angstrom": {"Si199": 1.58}, "iao_charge": -0.54}, {"atom": "F284", "bonds_angstrom": {"Si215": 1.572}, "iao_charge": -0.54}, {"atom": "Si199", "bonds_angstrom": {"F283": 1.58, "O274": 1.584, "O272": 1.6, "O280": 1.611}, "bond_angles_degrees": [106.6, 107.3, 107.7, 108.9, 113.0, 113.1], "iao_charge": 1.89, "iao_charge_in_the_clean_stack": 1.83}, {"atom": "Si215", "bonds_angstrom": {"F284": 1.572, "O253": 1.59, "O278": 1.602, "O250": 1.613}, "bond_angles_degrees": [106.3, 108.1, 109.0, 109.2, 109.5, 114.4], "iao_charge": 1.89, "iao_charge_in_the_clean_stack": 1.83}], "distances_across_the_defect_angstrom": {"Si199–Si215": 4.01}, "new_bonds_angstrom": {"Si199–F283": 1.58, "Si215–F284": 1.57}, "largest_move_of_a_host_atom_angstrom": {"within 5 Å": 1.04, "beyond": 0.11}, "included_correction_for_periodic_images_eV": 0.0, "near_atoms_angstrom": {"O272": [0.38, -0.73, 1.05], "Si199": [-0.23, 0.74, 1.15], "F284": [0.15, -0.68, -1.5], "O280": [-1.71, 0.85, 0.51], "O274": [0.81, 1.74, 0.51], "Si215": [1.6, -1.18, -1.85], "F283": [-0.37, 1.06, 2.7], "O278": [2.65, -0.01, -1.53], "O248": [-0.8, 2.75, -1.54], "O250": [1.89, -2.57, -1.08], "O267": [-3.03, -1.41, -1.14], "Si193": [-2.87, 1.96, 0.72], "O252": [0.27, -2.1, 3.2], "O238": [-1.73, -0.79, -3.37], "O230": [0.83, 1.78, -3.36], "O253": [1.6, -1.48, -3.42], "O259": [-2.33, 2.97, 1.89], "Si210": [1.38, -1.36, 4.13], "O263": [0.57, -0.29, 5.0], "O255": [-0.55, 1.88, 5.33], "Si213": [-0.6, 0.38, 5.84]}}], "higher_forms_with_the_passivant": {"charge 0": {"r²SCAN": [{"eV_higher": 0.68, "net_spin_moment_mu_B": 0, "new_bonds_angstrom": {"Si199–F284": 1.57, "Si215–F283": 1.6}}]}}, "run_times": ["r²SCAN relaxation in our DFT code, 28 runs (281 to 283 atoms): 48 to 1,543 s each on 16 vCPUs (AMD EPYC, Intel Xeon, Intel Xeon 6975P-C).", "search of the defect's forms with the learned potential PET-MAD, 6 runs (281 to 283 atoms): 305 to 644 s each on 16 vCPUs (AMD EPYC, Intel Xeon).", "r²SCAN single point with a search for lower states in our DFT code, 5 runs (281 to 283 atoms): 100 to 259 s each on 16 vCPUs (AMD EPYC, AMD EPYC 9755).", "r²SCAN rough single points on the proposed forms in our DFT code, 14 runs (281 to 283 atoms): 24 to 178 s each on 16 vCPUs (AMD EPYC, Intel Xeon, Intel Xeon 6975P-C).", "relaxations with a learned potential, and not DFT, 10 runs (281 to 283 atoms): 5 to 21 s each on one shared H100.", "HSE06 relaxation in our DFT code, 4 runs (282 to 283 atoms): 221 to 4,913 s each on 16 vCPUs (AMD EPYC, Intel Xeon, Intel Xeon 6975P-C).", "HSE06 single point with a search for lower states in our DFT code, 4 runs (281 to 282 atoms): 29 to 39 s each on one H200.", "HSE06 relaxation in our DFT code, 4 runs (281 atoms): 13 to 22 s each on one H200.", "HISS single point with a search for lower states in our DFT code, 4 runs (281 to 282 atoms): 42 to 59 s each on one H200.", "TASK single point with a search for lower states in our DFT code, 4 runs (281 to 282 atoms): 84 to 267 s each on 16 vCPUs (AMD EPYC, Intel Xeon).", "r²SCAN relaxation in our DFT code, 5 runs (283 atoms): 10 to 12 s each on one H100.", "r²SCAN single point with a search for lower states in our DFT code (283 atoms): 13 s on one H100.", "HSE06 relaxation in our DFT code (283 atoms): 17 s on one H100.", "HSE06 single point with a search for lower states in our DFT code (283 atoms): 42 s on one H100.", "HISS single point with a search for lower states in our DFT code (283 atoms): 45 s on one H100.", "HSE06 single point with a search for lower states in our DFT code, 2 runs (283 atoms): 767 to 952 s each on 32 vCPUs (AMD EPYC, Intel Xeon)."]}